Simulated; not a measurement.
{"formula": "Hf3Rh4As4", "space_group": "Pm", "property": "relaxed structure and formation energy", "method": {"name": "r²SCAN", "program": "dft", "known_error": "On compounds other than oxides and halides in our tests, it missed measured formation enthalpies by 0.06 eV per atom and volumes by 1.6% on average. Its competing phases and elements may have used any of our builds. Put on one zero, their energies agreed within 0.13 meV per atom in nine of ten, but about one magnetic run in fifty ended in another state."}, "notes": ["A learned potential took the relaxation's first steps, and DFT finished it. No distortion of lower symmetry was looked for, except any that an order of spins or orbitals brings, so the crystal may be unstable against one.", "The values with spin–orbit coupling rest on a further run, with no atom moved. All the others leave it out.", "The hull is built from a list of measured and predicted phases of these elements, in the same method. Most of those were relaxed by a learned potential and then loosely by DFT, which in a few left the potential's cell as it was.", "In our tests the cohesive energies of 22 transition metals missed by 0.4 eV per atom on average, and a compound carries its elements' errors in proportion.", "The states at the Fermi level are averaged over about 0.1 eV.", "A label such as Hf1 counts that element's sites, in the structure's order.", "The formation energy is relative to hcp Hf, fcc Rh and black As (not its usual form).", "Our list of phases has no other structure of this formula, so none was compared."], "structure": {"cell": {"a": 6.411, "b": 3.952, "c": 7.479, "beta": 90.64}, "sites": [["Hf", "1a", 0, 0, 0], ["Hf", "1a", 0.4892, 0, 0.85], ["Hf", "1b", 0.5524, 0.5, 0.4809], ["Rh", "1a", 0.3973, 0, 0.2268], ["Rh", "1a", 0.8721, 0, 0.6193], ["Rh", "1b", 0.1979, 0.5, 0.7366], ["Rh", "1b", 0.6811, 0.5, 0.1076], ["As", "1a", 0.2461, 0, 0.5306], ["As", "1a", 0.785, 0, 0.3008], ["As", "1b", 0.2778, 0.5, 0.069], ["As", "1b", 0.7949, 0.5, 0.7932]], "relaxed_in": "r²SCAN", "before_relaxation": {"source": "a calculated one from the Open Quantum Materials Database", "space_group": "Pm", "cell": {"a": 6.43, "b": 3.971, "c": 7.549, "beta": 90.64}, "sites": [["Hf", "1a", 0, 0, 0], ["Hf", "1a", 0.4891, 0, 0.8519], ["Hf", "1b", 0.5534, 0.5, 0.4842], ["Rh", "1a", 0.3966, 0, 0.2293], ["Rh", "1a", 0.8712, 0, 0.6199], ["Rh", "1b", 0.1983, 0.5, 0.7391], ["Rh", "1b", 0.6821, 0.5, 0.1106], ["As", "1a", 0.2461, 0, 0.5323], ["As", "1a", 0.7871, 0, 0.3026], ["As", "1b", 0.2763, 0.5, 0.0722], ["As", "1b", 0.7944, 0.5, 0.7959]]}}, "values": {"formation_energy_eV_per_atom": -0.89, "energy_above_hull_meV_per_atom": 88, "cohesive_energy_eV_per_atom": 5.65, "band_gap_eV": 0.0, "states_at_fermi_level_per_eV_per_atom": 0.68, "unenhanced_sommerfeld_coefficient_mJ_per_K2_per_mol_of_atoms": 1.6, "density_g_per_cm3": 10.92, "volume_Å3_per_atom": 17.23, "magnetic_order": "none", "formation_energy_with_spin_orbit_eV_per_atom": -0.888, "band_gap_with_spin_orbit_eV": 0.0, "states_at_fermi_level_with_spin_orbit_per_eV_per_atom": 0.67, "dimensions_of_bonding": 3, "is_polar": true, "nearest_neighbours_Å": {"Rh–As": 2.42, "Hf–As": 2.65}, "neighbours": {"Hf1": "5 As (1 at 2.65, 2 at 2.71 and 2 at 2.83 Å), 6 Rh at 2.95 to 3.07 Å and 2 Hf at 3.34 and 3.45 Å", "Hf2": "5 As (2 at 2.82, 1 at 2.84 and 2 at 2.91 Å), 6 Rh at 2.84 to 3.02 Å and 4 Hf (1 at 3.34, 2 at 3.42 and 1 at 3.45 Å)", "Hf3": "5 As (1 at 2.79, 2 at 2.81 and 2 at 2.83 Å), 6 Rh at 2.91 to 3.02 Å and 2 Hf at 3.42 Å [1 more As at 3.53 Å]", "Rh1 and Rh2": "4 As at 2.42 to 2.54 Å, 2 Rh at 2.84 to 3.00 Å and 4 Hf at 2.89 to 3.04 Å", "Rh3 and Rh4": "4 As at 2.47 to 2.62 Å, 5 Hf at 2.84 to 3.07 Å and 2 Rh at 2.84 to 3.00 Å", "As1 and As2": "4 Rh at 2.44 to 2.54 Å and 3 Hf at 2.65 to 2.84 Å", "As3": "4 Rh (2 at 2.42, 1 at 2.53 and 1 at 2.60 Å) and 4 Hf (2 at 2.71 and 2 at 2.91 Å)", "As4": "4 Rh (2 at 2.42, 1 at 2.47 and 1 at 2.62 Å) and 5 Hf (1 at 2.79, 2 at 2.82 and 2 at 2.83 Å)"}, "lowest_mixture_of_other_formulas": [{"formula": "HfRhAs", "space_group": "F-43m", "share_of_atoms": 0.74, "formation_energy_eV_per_atom": -1.073, "structure_is_from": "Alexandria"}, {"formula": "RhAs2", "space_group": "P2_1/c", "share_of_atoms": 0.156, "formation_energy_eV_per_atom": -0.568, "structure_is_from": "the Materials Project"}, {"formula": "Hf2Rh5As", "space_group": "Pbam", "share_of_atoms": 0.104, "formation_energy_eV_per_atom": -0.911, "structure_is_by_analogy": true}], "energy_above_that_mixture_meV_per_atom": 88}, "notes_on_the_results": {"notes": ["Through its 5 As, Hf1 shares edges with 4 Hf and 6 Rh, and corners with 8 Hf (Hf–As–Hf 133 to 137°) and 8 Rh. Through its 5 As, Hf2 shares edges with 6 Hf and 6 Rh, and corners with 4 Hf (Hf–As–Hf 134 to 137°) and 8 Rh. Through its 5 As, Hf3 shares edges with 4 Hf and 6 Rh, and corners with 4 Hf (Hf–As–Hf 133 to 135°) and 8 Rh. Through its 4 As, Rh1 shares edges with 4 Hf and 2 Rh, and corners with 6 Hf and 8 Rh (Rh–As–Rh 109 to 129°). Through its 4 As, Rh2 shares edges with 4 Hf and 2 Rh, and corners with 8 Hf and 8 Rh (Rh–As–Rh 109 to 129°). Through their 4 As, Rh3 and Rh4 each share edges with 5 Hf and 2 Rh, and corners with 5 Hf and 8 Rh (Rh–As–Rh 103 to 128°).", "No lower state came from starting with parallel or opposed spins."]}, "run_times": {"relaxation_and_ground_state": ["The learned potential PET-MAD, first guess at the structure, which DFT may not use (11 atoms): 13 s on 4 vCPUs (AMD EPYC).", "r²SCAN single point, 2 runs (11 atoms): 33 s (180 k-points, light settings) and 34 s (54 k-points, spin-polarised) on 4 vCPUs (Intel Xeon).", "r²SCAN single point, 11 runs (11 atoms): from 17 s (180 k-points, spin-polarised, light settings) to 35 s (480 k-points) on 16 vCPUs (Intel Xeon), summing to 4.2 min.", "r²SCAN relaxation (11 atoms, 210 k-points, 7 steps): 38 s on 16 vCPUs (Intel Xeon).", "r²SCAN single point with band energies (11 atoms, 240 k-points, bands at 337 k-points): 45 s on 16 vCPUs (Intel Xeon).", "r²SCAN single point with density of states (11 atoms, 96 k-points, 768-point k-mesh for the density of states): 35 s on 16 vCPUs (Intel Xeon).", "r²SCAN+SOC single point with density of states (11 atoms, 96 k-points, 768-point k-mesh for the density of states): 96 s on 16 vCPUs (Intel Xeon).", "Together these used 2.2 vCPU-hours."]}}